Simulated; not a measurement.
{"formula": "CeIr2", "space_group": "Fd-3m", "property": "surface energy and work function", "of": {"face": "(1 0 0)", "terminations": ["2 Ir, with Ce at 0.95 Å beneath it as cut", "Ce, with 2 Ir at 0.95 Å beneath it as cut"]}, "method": {"name": "r²SCAN on a slab", "program": "dft", "known_error": "In our r²SCAN tests on four faces of Fe and Ni, work functions were 0.25 to 1.0 eV too low, and Fe's mean surface energy matched measurement; other magnets' are untested."}, "notes": ["The slab was started in the crystal's magnetic order, and no other was tried at the face.", "Its f electrons can settle in other orbitals than the crystal's, which isn't checked directly. In our tests that moved a metal's surface energy by about 0.1 J/m², and made an oxide's far too high.", "The surface stress is rough: in our test on one face of a metal, it went from 0.8 to 1.9 N/m with the mesh and the thickness.", "The moments are sizes, for each element's outermost atoms, however deep those lie. Each is within a sphere whose radius is about 0.4 of its atom's shortest bond, so a change in that bond at the face changes the value by that alone.", "The cut breaks 34.8 Ce–Ir (3.14 Å), 13.9 Ir–Ir (2.68 Å) and 7.0 Ce–Ce (3.28 Å) bonds per nm², for the two new faces together.", "The slab's two sides differ, so its energy and stress are their means, and any pair of numbers is in the order of the terminations.", "The slab is bare and stoichiometric. A learned potential (PET-OMat) chose its cut and starting positions, from which r²SCAN relaxed it, with its middle held. A reconstruction may have been missed, and no other thickness was tried.", "The values leave out spin–orbit coupling.", "The remaining notes are on the crystal's structure and ground state.", "r²SCAN leaves the 4f electron of trivalent Ce at the Fermi level, which can make an insulator a metal. A partly filled 4f shell has several states in r²SCAN, and a calculation can end in one that is up to 0.1 eV per atom above the lowest."], "caution": "Some of these results are doubtful; see the notes after them.", "structure": {"origin_choice": 2, "cell": {"a": 7.584}, "sites": [["Ce", "8a", 0.125, 0.125, 0.125], ["Ir", "16d", 0.5, 0.5, 0.5]], "relaxed_in": "r²SCAN", "starting_structure": "a calculated one from the Materials Project", "slab": {"atoms": 18, "thickness_A": 11.4, "surface_cell": {"a": 5.36, "b": 5.36, "gamma": 90.0}}}, "values": {"mean_surface_energy_J_per_m2": 1.93, "work_function_eV": [4.31, 2.88], "mean_tensile_surface_stress_averaged_over_directions_N_per_m": 1.8, "outer_atoms_move_out_from_slab_middle_A": [{"Ir": -0.24}, {"Ce": -0.1}], "moment_within_spheres_of_topmost_atoms_μB": [{"Ce": 0.74}, {"Ce": 1.07}], "their_moment_within_spheres_in_the_crystal_μB": [{"Ce": 0.36}, {"Ce": 0.36}]}, "ground_state": {"method": "r²SCAN", "program": "dft", "energy_above_hull_meV_per_atom": 0, "magnetic_order": "ferromagnetic", "kind_of_order_is_decided_in_this_method": false}, "notes_on_the_results": {"notes": ["Those differ slightly, which adds to the error of any difference between the runs, and can by itself fail a check.", "Another cut of this face gives 1.8 J/m².", "The remaining notes are on the crystal's structure and ground state.", "The magnetic order is undecided, since the lowest states are too close to rank with confidence. DFT often gives a metal weak moments that the real one lacks, so this one's may not be real."]}, "run_times": {"this_property": ["The learned potential PET-OMat, first guess at the structure, which DFT may not use (6 atoms): 12 s on 4 vCPUs (AMD EPYC).", "The learned potential PET-OMat, screening and relaxations of candidate slabs, 3 runs (at most 96 atoms): from 38 s (1 face) to 3.7 min (7 faces) on 16 vCPUs, summing to 5.1 min.", "r²SCAN relaxation in a fixed cell, 2 runs (18 atoms, 49 k-points, spin-polarised, cell with vacuum): 3.5 min (5 steps) and 15 min (4 steps) on 16 vCPUs.", "r²SCAN relaxation in a fixed cell (36 atoms, 28 k-points, spin-polarised, cell with vacuum, 8 steps): 3.9 h on 32 vCPUs (Intel Xeon).", "r²SCAN single point, with its SCF unconverged, 3 runs (spin-polarised, cell with vacuum): from 10 min (18 atoms, 121 k-points) to 66 min (36 atoms, 66 k-points) on 16 vCPUs (Intel Xeon), summing to 1.9 h.", "r²SCAN single point (18 atoms, 121 k-points, spin-polarised, cell with vacuum): 12 min on 16 vCPUs (AMD EPYC).", "r²SCAN single point, 2 runs (spin-polarised, cell with vacuum): 34 min (18 atoms, 121 k-points) and 2.1 h (36 atoms, 66 k-points) on 32 vCPUs (Intel Xeon).", "r²SCAN single point, 8 runs (spin-polarised): from 1.8 min (6 atoms, 1,815 k-points) to 7.1 min (12 atoms, 1,152 k-points) on 4 vCPUs, summing to 33 min.", "r²SCAN single point, 6 runs (spin-polarised): from 95 s (12 atoms, 990 k-points) to 5.0 min (24 atoms, 88 k-points, cell with vacuum) on 16 vCPUs, summing to 19 min.", "r²SCAN relaxation in a fixed cell, with its SCF unconverged (36 atoms, 28 k-points, spin-polarised, cell with vacuum): 28 min on 16 vCPUs (Intel Xeon).", "r²SCAN relaxation in a fixed cell (36 atoms, 25 k-points, spin-polarised, cell with vacuum, 7 steps): 11 s on one H100 GPU.", "r²SCAN relaxation in a fixed cell, 3 runs (24 atoms, 35 k-points, spin-polarised, cell with vacuum): from 54 s (5 steps) to 4.3 min (8 steps) on 16 vCPUs, summing to 6.6 min.", "Together these used 266 vCPU-hours and 11 s of an H100.", "These runs were for 7 cuts of its faces together."]}}